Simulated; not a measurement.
{"title": "Co-reactant's ligand exchange, on α-cristobalite SiO₂(101) with 4.9 single silanols per nm²: first Mn(iPr-amd)₂ binds at O–H and loses iPr-amd as HiPr-amd; and in this step N₂H₄ replaces the grafted group's iPr-amd with NHNH₂, releasing HiPr-amd", "sort": "co-reactant's ligand exchange", "process": "Steps of this sort occur in a co-reactant's half-cycle of atomic layer deposition. These molecules and this surface are one of many combinations that were calculated for comparison, and need not be a working process.", "equation": "O–Mn(iPr-amd)* + N₂H₄ → O–Mn(NHNH₂)* + HiPr-amd", "notation": "A star marks what is bound to the surface. The atoms before a grafted atom count the surface's hydrogens that its ligands have taken, and it may be bonded to more. iPr-amd is N,N'-diisopropylacetamidinato.", "surface": "α-cristobalite SiO₂(101) with 4.9 single silanols per nm², carrying the product of O–H* + Mn(iPr-amd)₂ → O–Mn(iPr-amd)* + HiPr-amd. Its Mn atom is bonded to one O and one OH of the face's own", "molecules": ["Mn(iPr-amd)₂, bis(N,N'-diisopropylacetamidinato)manganese", "N₂H₄, hydrazine", "HiPr-amd, N,N'-diisopropylacetamidine"], "series": [{"series": "on α-cristobalite SiO₂(101) with 4.9 single silanols per nm²: first M(iPr-amd)₂ binds at O–H and loses iPr-amd as HiPr-amd; and in this step N₂H₄ replaces the grafted group's iPr-amd with NHNH₂, releasing HiPr-amd", "what_changes": "the central atom M", "here": "Mn"}, {"series": "on α-cristobalite SiO₂(101) with 4.9 single silanols per nm²: first MnL₂ binds at O–H and loses L as HL; and in this step N₂H₄ replaces the grafted group's L with NHNH₂, releasing HL", "what_changes": "the ligand L", "here": "iPr-amd"}, {"series": "on α-cristobalite SiO₂(101) with 4.9 single silanols per nm²: first Mn(iPr-amd)₂ binds at O–H and loses iPr-amd as HiPr-amd; and in this step HY replaces the grafted group's iPr-amd with Y, releasing HiPr-amd", "what_changes": "the molecule HY", "here": "N₂H₄"}], "method": {"slab": "The slab was cut from the bulk crystal, with two sheets of tetrahedra. Its lowest layers are held at the bulk's places, and their cut bonds are capped with H. Its top was annealed with the learned potential PET-MAD-S 1.6, and r²SCAN+rVV10 then chose among several forms. The cell has r²SCAN+rVV10's own lattice constants. For this record DFT relaxed all but the 40 held atoms of the slab's 139 (MnSi₃₂C₈H₃₂N₂O₆₄), in a periodic cell of 12.86 by 12.86 Å at 99° (1.63 nm²) that is 27.5 Å high.", "dft": "Plane-wave PAW DFT in our DFT code, with a cutoff of 540 eV (around which the plane waves fade out), the Γ point alone, Gaussian smearing of 0.01 eV and a dipole correction. Each gas is one molecule in a box, at the same cutoff. Structures were converged on r²SCAN+rVV10's own forces, to 0.03 eV/Å unless a doubt says otherwise, by our optimiser, in which a learned potential only chooses the next point. Each energy is then a single point with a search for lower electronic states, magnetic ones included. The values in HSE06-D3(BJ), rev-vdW-DF2, RPBE and ωB97M-V are such single points on r²SCAN+rVV10's structures, and not those methods' own minima or saddles. RPBE has no dispersion term, so can put a state that dispersion binds, as it does a large adsorbed molecule, far too high.", "search": "Paths were searched with the potential PET-MAD (PET-MAD-S 1.6, learned from r²SCAN without spin), with D3(BJ) added. From 6 choices of reacting atoms it relaxed 248 poses with the bonds half made, tried to climb from 34 of them to saddles, and drove the bonds from 20 other starts, and found 21 paths, repeats included. The choices were of these sorts: at the grafted Mn, with the molecule's hydrogen going straight to the iPr-amd; at the grafted Mn, with the molecule's proton passed on by an OH bonded to one Si; at the grafted Mn, with the molecule's proton passed on by an OH bonded to one Mn and one Si. A second learned potential made 179 further searches for saddles and relaxed 200 poses of the adsorbed gas. The path that is given began as the second potential's proposal. 6 of the lowest paths were then tried in DFT. The record gives one that runs downhill from the gas if there is one, and otherwise the lowest, preferring those without side reactions. Each saddle has a negative curvature in DFT, and was followed down on both sides. A lower path, or another reaction altogether, may exist. Any barrier between the gas and the path's start wasn't searched for in DFT.", "zero_point_terms": "They are harmonic, from the vibrations of 17 atoms at and around the reacting bonds, with all the others held. Each is for r²SCAN+rVV10's own states, and needn't suit a method whose value is between others. None is given for a value whose free molecule isn't wholly among those atoms.", "warnings": "The optimiser's points go through the program's interface for dynamics, which can warn of a trajectory's energy whenever the search jumps to an unrelated structure. A real change of electronic state at a given structure shows against its single point, and is then listed as a doubt."}, "known_errors": ["This sort of step missed our check against measurements. Against 4 measured apparent activation energies, of silanes with silica's OH and of water with Al–CH₃, with zero-point terms added, r²SCAN+rVV10 was off by 0.27 eV on average (31% of their mean size), and too low in 2. On the same structures the error was 0.26 eV (30%) in HSE06-D3(BJ), 0.28 eV (33%) in rev-vdW-DF2, 0.48 eV (56%) in RPBE. Of 5 differences over 0.3 eV between those cases, r²SCAN+rVV10 had the right sign in 3, and was off by 0.45 eV (55%) on average. One reference was measured in supercritical CO₂, and one is our slope through two measured rates. No barrier of a metal precursor, or on a nitride, was checked. As a rough test of energies, one molecule's ligand exchanges in r²SCAN+rVV10 released this share of a whole cycle's measured heat, which includes the film's condensation: 72% for Al₂O₃.", "In 97 random steps of this kind, searched with one potential, a second search with twice the tries found a path more than 0.1 eV lower, or one with no barrier, in 16, where barriers averaged 0.9 eV. Three slower ones hadn't ended, and neither search can find a mechanism that wasn't among its routes.", "On our structures, mostly of non-metals, VASP's single points repeated 133 of r²SCAN+rVV10's barriers to 0.008 eV on average (1% of their mean size), and 159 reaction energies to 0.012 eV (1%). A finer k-mesh moved such values by under 0.01 eV on average (under 1%), and by 0.17 eV at most.", "Energies are electronic ones, extrapolated to no smearing, with no zero-point, thermal or entropy terms and no spin–orbit coupling. They hold for this slab and coverage, and the slab's size wasn't varied for this case."], "doubts": ["Some of these results are doubtful; see the notes after them."], "reacting_bonds": {"site_and_mechanism": "at the grafted Mn, with the molecule's hydrogen going straight to the iPr-amd", "bonds_to_form": ["H142–N116", "Mn112–N140"], "bonds_to_break": ["N140–H142"], "bonds_free_to_break_or_stay": ["Mn112–N116", "Mn112–N119"]}, "outcome": "One saddle was found on the path. The path's largest rise is from the adsorbed complex to the products apart.", "values": [{"quantity": "barrier", "definition": "The energy of the saddle less that of the adsorbed complex. The path itself starts 0.34 eV above the latter, and no barrier between those two was calculated.", "eV": {"r²SCAN+rVV10": 0.7, "HSE06-D3(BJ)": 0.77, "rev-vdW-DF2": 0.62, "RPBE": 0.42, "ωB97M-V": 0.87}, "agreement": "The slab's 4 methods with dispersion span 0.25 eV, or 36% of r²SCAN+rVV10's value.", "zero_point_term_to_add_eV": {"r²SCAN+rVV10": -0.13}}, {"quantity": "saddle's energy from the gas", "definition": "The energy of the saddle less that of the reactants apart. It's negative where the saddle lies below the gas's level.", "eV": {"r²SCAN+rVV10": -0.48, "HSE06-D3(BJ)": -0.37, "rev-vdW-DF2": -0.47, "RPBE": -0.14, "ωB97M-V": -0.26}, "agreement": "The slab's 4 methods with dispersion agree on the sign, and span 0.22 eV, or 46% of r²SCAN+rVV10's value. RPBE, without dispersion, has the same sign as r²SCAN+rVV10.", "zero_point_term_to_add_eV": {"r²SCAN+rVV10": -0.03}}, {"quantity": "reverse barrier", "definition": "The energy of the saddle less that of the path's end.", "eV": {"r²SCAN+rVV10": 0.11, "HSE06-D3(BJ)": 0.12, "rev-vdW-DF2": 0.13, "RPBE": 0.13, "ωB97M-V": 0.19}, "agreement": "The slab's 4 methods with dispersion span 0.08 eV, or 73% of r²SCAN+rVV10's value.", "zero_point_term_to_add_eV": {"r²SCAN+rVV10": -0.11}}, {"quantity": "largest rise", "definition": "Each method's own largest rise from one state to a later one, between the reactants and the products, among the states that it calculated. In r²SCAN+rVV10 it's from the adsorbed complex to the products apart.", "eV": {"r²SCAN+rVV10": 1.96, "HSE06-D3(BJ)": 2.0, "rev-vdW-DF2": 1.77, "RPBE": 0.64, "ωB97M-V": 2.0}, "agreement": "The slab's 4 methods with dispersion span 0.23 eV, or 12% of r²SCAN+rVV10's value."}, {"quantity": "adsorption energy", "definition": "The energy of the adsorbed complex less that of the reactants apart. It's negative where the gas binds, before it reacts. Only places near the reacting sites were searched.", "eV": {"r²SCAN+rVV10": -1.18, "HSE06-D3(BJ)": -1.15, "rev-vdW-DF2": -1.09, "RPBE": -0.56, "ωB97M-V": -1.12}, "agreement": "The slab's 4 methods with dispersion agree on the sign, and span 0.09 eV, or 8% of r²SCAN+rVV10's value. RPBE, without dispersion, has the same sign as r²SCAN+rVV10.", "zero_point_term_to_add_eV": {"r²SCAN+rVV10": 0.11}}, {"quantity": "reaction energy", "definition": "The energy of the products apart less that of the reactants apart. It's negative where the step releases energy. The surface after was relaxed from this path's end, and may not be in its lowest form.", "eV": {"r²SCAN+rVV10": 0.77, "HSE06-D3(BJ)": 0.85, "rev-vdW-DF2": 0.67, "RPBE": 0.08, "ωB97M-V": 0.87}, "agreement": "The slab's 4 methods with dispersion agree on the sign, and span 0.20 eV, or 26% of r²SCAN+rVV10's value. RPBE, without dispersion, has the same sign as r²SCAN+rVV10."}, {"quantity": "reaction energy before anything leaves", "definition": "The energy of the path's end less that of the reactants apart.", "eV": {"r²SCAN+rVV10": -0.59, "HSE06-D3(BJ)": -0.5, "rev-vdW-DF2": -0.6, "RPBE": -0.27, "ωB97M-V": -0.45}, "agreement": "The slab's 4 methods with dispersion agree on the sign, and span 0.15 eV, or 25% of r²SCAN+rVV10's value. RPBE, without dispersion, has the same sign as r²SCAN+rVV10.", "zero_point_term_to_add_eV": {"r²SCAN+rVV10": 0.08}}, {"quantity": "desorption energy of what leaves", "definition": "The energy of the products apart less that of the path's end. It includes the surface's relaxation afterwards, and no barrier to it was searched for.", "eV": {"r²SCAN+rVV10": 1.37, "HSE06-D3(BJ)": 1.35, "rev-vdW-DF2": 1.27, "RPBE": 0.35, "ωB97M-V": 1.32}, "agreement": "The slab's 4 methods with dispersion agree on the sign, and span 0.10 eV, or 7% of r²SCAN+rVV10's value. RPBE, without dispersion, has the same sign as r²SCAN+rVV10."}], "rate_constants": {"about": "log₁₀ of rates in s⁻¹ over one saddle at one site, by harmonic transition-state theory. Each takes its method's energies, and r²SCAN+rVV10's quantum vibrations of the atoms that the zero-point terms cover, with those under 50 cm⁻¹ raised to that. The spread is that of the methods with dispersion. It isn't the whole error, since tunnelling, other paths, anharmonic motion and the other atoms' entropy are left out. None is given where a barrier is too low for the theory, or from a molecule that the method binds by under 3kT. They haven't been checked against measurements, and aren't rates of growth or etching.", "tables": [{"of": "From the gas over the saddle. It's for a free site and an ideal gas at 1 Torr, and holds while adsorbed molecules mostly desorb again. None is given where they would mostly fill the site. The products lie above this saddle, so the whole step can be far slower.", "rates": [{"celsius": 200, "log10_per_second": {"r²SCAN+rVV10": null, "HSE06-D3(BJ)": 4.9, "rev-vdW-DF2": null, "RPBE": 2.4, "ωB97M-V": 3.6}}, {"celsius": 300, "log10_per_second": {"r²SCAN+rVV10": null, "HSE06-D3(BJ)": 4.2, "rev-vdW-DF2": null, "RPBE": 2.1, "ωB97M-V": 3.1}}, {"celsius": 400, "log10_per_second": {"r²SCAN+rVV10": 4.5, "HSE06-D3(BJ)": 3.7, "rev-vdW-DF2": 4.4, "RPBE": 1.9, "ωB97M-V": 2.8}, "spread_in_decades": 1.7}]}, {"of": "From the adsorbed complex over the saddle. The molecule can desorb instead, so this doesn't rank gases by how readily they react. The products lie above this saddle, so the whole step can be far slower.", "rates": [{"celsius": 100, "log10_per_second": {"r²SCAN+rVV10": 4.8, "HSE06-D3(BJ)": 3.8, "rev-vdW-DF2": 5.8, "RPBE": 8.6, "ωB97M-V": 2.5}, "spread_in_decades": 3.3}, {"celsius": 200, "log10_per_second": {"r²SCAN+rVV10": 6.4, "HSE06-D3(BJ)": 5.7, "rev-vdW-DF2": 7.3, "RPBE": 9.5, "ωB97M-V": 4.7}, "spread_in_decades": 2.6}, {"celsius": 300, "log10_per_second": {"r²SCAN+rVV10": 7.5, "HSE06-D3(BJ)": 6.9, "rev-vdW-DF2": 8.2, "RPBE": 10.0, "ωB97M-V": 6.1}, "spread_in_decades": 2.1}, {"celsius": 400, "log10_per_second": {"r²SCAN+rVV10": 8.3, "HSE06-D3(BJ)": 7.8, "rev-vdW-DF2": 8.9, "RPBE": 10.5, "ωB97M-V": 7.1}, "spread_in_decades": 1.8}]}, {"of": "Backwards from the path's end over the saddle. The molecule can desorb instead, so this doesn't rank gases by how readily they react.", "rates": [{"celsius": 100, "log10_per_second": {"r²SCAN+rVV10": null, "HSE06-D3(BJ)": null, "rev-vdW-DF2": null, "RPBE": null, "ωB97M-V": 11.7}}, {"celsius": 200, "log10_per_second": {"r²SCAN+rVV10": null, "HSE06-D3(BJ)": null, "rev-vdW-DF2": null, "RPBE": null, "ωB97M-V": 12.0}}]}]}, "notes": ["A separate search over sites and conformers found no product of this equation alone that lies more than 0.05 eV below this path's."], "states": {"about": "All of these are r²SCAN+rVV10's, unless a key names another method. An atom's number is its place in the cell, and a bonded neighbour is any atom within about 1.3 times the sum of the covalent radii, which at a saddle can be a mere contact. Energies count from the surface before the step, with any arriving gas far away. An imaginary wavenumber is from DFT's curvature along a direction that the optimiser's model gave, so its size is a lower limit. Stiff vibrations are the harmonic ones above 1300 cm⁻¹, of the atoms around the reacting bonds alone. Atoms' moments are Hirshfeld's. A slab's gap and edges are those of the whole thin slab at its k-points, surface states and underside included, so they aren't the material's own. Where a molecule has no bound empty level, its LUMO is a state of its box. The dipole is the whole cell's, and is positive where its positive end is on top.", "in_order": [{"state": "the surface before the step", "is": "a minimum", "lengths_Å": {"Mn112–N116": 2.12, "Mn112–N119": 2.11}, "stiff_vibrations_per_cm": [1327, 1339, 1418, 1496, 2941, 2987, 3758], "bonded_neighbours_Å": {"Mn112": "O105 1.93, O98 2.24, N119 2.11, N116 2.12", "N116": "C117 1.35, C114 1.47, Mn112 2.12", "N119": "C117 1.32, C120 1.46, Mn112 2.11"}, "bader_charges_e": {"Mn112": 1.44, "N116": -1.3, "N119": -1.33}, "moments_muB": {"cell": 5.0, "Mn112": 4.6}, "gap_eV": {"r²SCAN+rVV10": 3.19, "HSE06-D3(BJ)": 4.58}, "band_edges_from_the_vacuum_eV": {"r²SCAN+rVV10": {"highest_filled": -4.6, "lowest_empty": -1.41}, "HSE06-D3(BJ)": {"highest_filled": -5.56, "lowest_empty": -0.98}}, "dipole_e_Å": 0.64}, {"state": "the arriving gas", "is": "a molecule of N₂H₄", "lengths_Å": {"N140–H142": 1.02}, "stiff_vibrations_per_cm": [1304, 1337, 1673, 1687, 3441, 3454, 3547, 3553], "bonded_neighbours_Å": {"N140": "H143 1.01, H142 1.02, N141 1.43", "H142": "N140 1.02"}, "bader_charges_e": {"N140": -0.69, "H142": 0.33}, "homo_lumo_gap_eV": {"r²SCAN+rVV10": 5.77, "HSE06-D3(BJ)": 6.32}}, {"state": "the adsorbed complex", "is": "a minimum off the path, the lowest that was found with the gas whole, which may lie at another site", "energy_eV": -1.18, "lengths_Å": {"N140–H142": 1.02, "N140–Mn112": 2.28, "N141–H101": 1.66}, "bonded_neighbours_Å": {"H101": "O97 1.00", "Mn112": "O105 1.92, N116 2.11, N119 2.17, N140 2.28", "N140": "H142 1.02, H143 1.02, N141 1.44, Mn112 2.28", "N141": "H144 1.01, H145 1.02, N140 1.44", "H142": "N140 1.02"}, "bader_charges_e": {"H101": 0.64, "Mn112": 1.45, "N140": -0.76, "N141": -0.74, "H142": 0.4, "sum over the atoms from the gas": 0.11}, "moments_muB": {"cell": 5.0, "Mn112": 4.56}, "gap_eV": {"r²SCAN+rVV10": 3.16, "HSE06-D3(BJ)": 4.3}, "dipole_e_Å": 1.1, "other_bonds_since_the_reactants": "O98–Mn112 parted"}, {"state": "the path's start", "is": "a minimum", "energy_eV": -0.84, "lengths_Å": {"H142–N116": 3.08, "Mn112–N140": 2.25, "N140–H142": 1.02, "Mn112–N116": 2.23, "Mn112–N119": 2.05}, "other_bonds_since_the_reactants": "O98–Mn112 parted"}, {"state": "the saddle", "is": "a saddle", "energy_eV": -0.48, "lengths_Å": {"H142–N116": 1.29, "Mn112–N140": 2.11, "N140–H142": 1.29, "Mn112–N116": 3.06, "Mn112–N119": 2.06}, "angles_deg": {"N140–H142–N116": 164, "Mn112–N116–H142": 48, "H142–N140–Mn112": 86, "N116–Mn112–N140": 56, "N119–Mn112–N140": 97}, "imaginary_wavenumber_per_cm": 914, "bonded_neighbours_Å": {"Mn112": "O105 1.94, O97 2.23, N119 2.06, N140 2.11", "N116": "H142 1.29, C117 1.33, C114 1.45", "N119": "C117 1.33, C120 1.47, Mn112 2.06", "N140": "H143 1.02, H142 1.29, N141 1.45, Mn112 2.11", "H142": "N140 1.29, N116 1.29"}, "bader_charges_e": {"Mn112": 1.45, "N116": -1.29, "N119": -1.31, "N140": -0.88, "H142": 0.51}, "moments_muB": {"cell": 5.0, "Mn112": 4.53}, "gap_eV": {"r²SCAN+rVV10": 3.38, "HSE06-D3(BJ)": 4.39}, "dipole_e_Å": 0.92, "other_bonds_since_the_reactants": "O97–Mn112 formed, and O98–Mn112 parted"}, {"state": "the path's end", "is": "a minimum", "energy_eV": -0.59, "lengths_Å": {"H142–N116": 1.06, "Mn112–N140": 2.05, "N140–H142": 1.75, "Mn112–N116": 3.11, "Mn112–N119": 2.11}, "bonded_neighbours_Å": {"Mn112": "O105 1.95, O97 2.25, N140 2.05, N119 2.11", "N116": "H142 1.06, C117 1.34, C114 1.46", "N119": "C117 1.31, C120 1.47, Mn112 2.11", "N140": "H143 1.02, N141 1.46, Mn112 2.05", "H142": "N116 1.06"}, "bader_charges_e": {"Mn112": 1.44, "N116": -1.3, "N119": -1.31, "N140": -0.9, "H142": 0.49}, "moments_muB": {"cell": 5.0, "Mn112": 4.51}, "gap_eV": {"r²SCAN+rVV10": 2.93, "HSE06-D3(BJ)": 3.92}, "dipole_e_Å": 1.27, "other_bonds_since_the_reactants": "O97–Mn112 formed, and O98–Mn112 parted"}, {"state": "the surface after the step", "is": "a minimum", "lengths_Å": {"Mn112–N140": 1.95}, "stiff_vibrations_per_cm": [1427, 1651, 3401, 3465, 3485, 3707], "bonded_neighbours_Å": {"Mn112": "O105 1.94, O97 2.26, N140 1.95", "N140": "H143 1.01, N141 1.43, Mn112 1.95"}, "bader_charges_e": {"Mn112": 1.44, "N140": -0.91}, "moments_muB": {"cell": 5.0, "Mn112": 4.58, "N140": 0.11}, "gap_eV": {"r²SCAN+rVV10": 3.27, "HSE06-D3(BJ)": 4.56}, "band_edges_from_the_vacuum_eV": {"r²SCAN+rVV10": {"highest_filled": -4.86, "lowest_empty": -1.59}, "HSE06-D3(BJ)": {"highest_filled": -5.73, "lowest_empty": -1.17}}, "dipole_e_Å": 0.46, "other_bonds_since_the_reactants": "O97–Mn112 formed, and O98–Mn112 parted"}, {"state": "the leaving gas", "is": "a molecule of C₈H₁₈N₂", "lengths_Å": {"H142–N116": 1.01}, "stiff_vibrations_per_cm": [1348, 1365, 1513, 1671, 2944, 3057, 3608], "bonded_neighbours_Å": {"N116": "H142 1.01, C117 1.37, C114 1.46", "N119": "C117 1.28, C120 1.45", "H142": "N116 1.01"}, "bader_charges_e": {"N116": -1.21, "N119": -1.26, "H142": 0.38}, "homo_lumo_gap_eV": {"r²SCAN+rVV10": 4.92, "HSE06-D3(BJ)": 5.19}}]}, "structures": {"about": "Positions in Å of the reacting groups and the atoms that hold them, with the vacuum along +z. The slab is periodic in its plane, so two bonded atoms may be printed a cell apart. The minima and saddles are r²SCAN+rVV10's.", "the path's start": "O97 5.38 8.13 13.84; O105 4.48 11.58 14.16; Mn112 5.08 10.25 15.46; C113 6.14 12.95 17.91; C114 5.78 11.65 18.62; C115 6.93 11.21 19.53; N116 5.45 10.64 17.62; C117 4.61 9.64 17.88; C118 4.08 9.31 19.25; N119 4.25 8.95 16.81; C120 3.38 7.78 16.86; C121 2.40 7.83 15.70; C122 4.21 6.49 16.81; H123 5.36 13.24 17.21; H124 6.30 13.76 18.62; H125 7.08 12.83 17.35; H126 4.91 11.86 19.25; H127 6.71 10.26 20.03; H128 7.84 11.07 18.94; H129 7.14 11.96 20.29; H130 2.99 9.41 19.27; H131 4.31 8.28 19.51; H132 4.50 9.96 20.02; H133 2.81 7.78 17.79; H134 1.74 6.97 15.69; H135 1.79 8.74 15.74; H136 2.95 7.84 14.76; H137 4.92 6.45 17.64; H138 4.78 6.45 15.88; H139 3.57 5.61 16.86; N140 7.18 10.99 15.14; N141 8.14 10.30 15.95; H142 7.11 11.98 15.39; H143 7.48 10.96 14.16; H144 7.67 10.14 16.84; H145 8.96 10.88 16.13", "the saddle": "O97 5.44 8.08 13.84; O105 4.52 11.49 14.10; Mn112 5.00 9.88 15.08; C113 6.60 13.02 18.35; C114 5.90 11.83 18.98; C115 6.82 11.13 19.99; N116 5.50 10.92 17.92; C117 4.47 10.09 17.98; C118 3.67 9.93 19.25; N119 4.14 9.39 16.89; C120 3.13 8.33 16.95; C121 2.35 8.29 15.65; C122 3.80 6.99 17.23; H123 5.94 13.52 17.63; H124 6.89 13.75 19.11; H125 7.50 12.70 17.82; H126 5.01 12.20 19.51; H127 6.33 10.27 20.45; H128 7.72 10.78 19.48; H129 7.12 11.82 20.78; H130 2.63 10.21 19.09; H131 3.68 8.89 19.57; H132 4.07 10.53 20.06; H133 2.41 8.54 17.75; H134 1.58 7.51 15.67; H135 1.87 9.24 15.44; H136 3.02 8.04 14.81; H137 4.36 7.01 18.17; H138 4.49 6.74 16.42; H139 3.06 6.18 17.29; N140 6.90 10.40 15.84; N141 7.85 9.40 16.30; H142 6.26 10.83 16.88; H143 7.42 11.08 15.29; H144 7.31 8.74 16.86; H145 8.51 9.83 16.95", "the path's end": "O97 5.45 8.09 13.85; O105 4.50 11.50 14.10; Mn112 5.12 9.94 15.09; C113 6.47 13.09 18.44; C114 5.79 11.89 19.07; C115 6.70 11.21 20.09; N116 5.41 10.97 18.01; C117 4.39 10.10 17.99; C118 3.57 9.93 19.24; N119 4.13 9.44 16.89; C120 3.11 8.38 16.88; C121 2.34 8.42 15.57; C122 3.78 7.03 17.08; H123 5.81 13.59 17.73; H124 6.78 13.80 19.20; H125 7.36 12.77 17.88; H126 4.88 12.24 19.58; H127 6.23 10.33 20.54; H128 7.62 10.88 19.60; H129 6.98 11.90 20.89; H130 2.53 10.22 19.07; H131 3.56 8.88 19.54; H132 3.96 10.51 20.07; H133 2.39 8.54 17.69; H134 1.58 7.64 15.54; H135 1.86 9.39 15.42; H136 3.02 8.24 14.73; H137 4.32 6.99 18.03; H138 4.49 6.84 16.28; H139 3.04 6.22 17.07; N140 6.98 10.42 15.78; N141 7.93 9.40 16.26; H142 6.05 10.96 17.16; H143 7.51 11.00 15.14; H144 7.40 8.78 16.86; H145 8.63 9.83 16.86"}, "notes_on_the_results": {"doubts": ["Another proposed path, which might be lower, came to nothing in DFT. It reacted in another way first.", "One of the potential's lowest adsorbed complexes reacted as DFT relaxed it, by this step or another, so there may be a way with no barrier, or a deeper well before the saddle."]}, "run_times": ["search for the lowest product with the learned potential PET-MAD and D3(BJ), 2 runs (145 to 167 atoms): 669 to 1,037 s each on 16 vCPUs (AMD EPYC, Intel Xeon).", "first guesses at the step's saddles with the learned potential PET-MAD and D3(BJ), 2 runs (145 to 167 atoms): 721 to 873 s each on 16 vCPUs (AMD EPYC, Intel Xeon).", "relaxations with a learned potential, and not DFT, 3 runs (117 to 145 atoms): 55 to 88 s each on one shared H100.", "checks of the proposed structures with the learned potential PET-MAD and D3(BJ), 3 runs (145 to 167 atoms): 207 to 1,740 s each on 8 vCPUs (AMD EPYC).", "r²SCAN+rVV10 relaxation in our DFT code, with the learned potential PET-MAD choosing the steps, 18 runs (112 to 145 atoms): 32 to 2,908 s each on 16 vCPUs (AMD EPYC, Intel Xeon).", "r²SCAN+rVV10 single point in our DFT code, with a search for lower electronic states, 21 runs (112 to 145 atoms): 43 to 519 s each on 16 vCPUs (AMD EPYC, AMD EPYC 9755, Intel Xeon, Intel Xeon 6975P-C).", "r²SCAN+rVV10 relaxation of a molecule in our DFT code, with the learned potential PET-MAD choosing the steps (55 atoms): 225 s on 16 vCPUs (AMD EPYC).", "r²SCAN+rVV10 single point of a molecule in our DFT code, with a search for lower electronic states (55 atoms): 365 s on 16 vCPUs (Intel Xeon).", "search for the step's paths with the learned potential PET-MAD and D3(BJ) (145 atoms): 9,895 s on 16 vCPUs (AMD EPYC).", "searches for saddles and their ends with a learned potential, and not DFT, 3 runs (145 atoms): 37 to 546 s each on one shared H100.", "turning groups about their bonds, with no energies: 5 s on 4 vCPUs (AMD EPYC).", "r²SCAN+rVV10 relaxation of a molecule in our DFT code, with the learned potential PET-MAD choosing the steps, 3 runs (6 to 28 atoms): 19 to 74 s each on 8 vCPUs (AMD EPYC, Intel Xeon).", "r²SCAN+rVV10 single point of a molecule in our DFT code, with a search for lower electronic states, 3 runs (6 to 28 atoms): 15 to 75 s each on 8 vCPUs (AMD EPYC, Intel Xeon).", "r²SCAN+rVV10 search for saddles and their ends in our DFT code, with the learned potential PET-MAD choosing the steps (145 atoms): 11,326 s on 16 vCPUs (Intel Xeon).", "rev-vdW-DF2 single point of a molecule in our DFT code, with a search for lower electronic states, 2 runs (6 to 28 atoms): 17 to 26 s each on 8 vCPUs (AMD EPYC).", "RPBE single point of a molecule in our DFT code, with a search for lower electronic states, 2 runs (6 to 28 atoms): 12 to 13 s each on 8 vCPUs (AMD EPYC).", "HSE06-D3(BJ) single point of a molecule in our DFT code, with a search for lower electronic states (6 atoms): 21 s on 8 vCPUs (AMD EPYC).", "ωB97M-V single point of a molecule in our DFT code, with a search for lower electronic states (6 atoms): 62 s on 8 vCPUs (AMD EPYC).", "HSE06-D3(BJ) single point of a molecule in our DFT code, with a search for lower electronic states (28 atoms): 10 s on one H100.", "ωB97M-V single point of a molecule in our DFT code, with a search for lower electronic states (28 atoms): 15 s on one H100.", "rev-vdW-DF2 single point in our DFT code, with a search for lower electronic states (139 atoms): 190 s on 16 vCPUs (Intel Xeon).", "RPBE single point in our DFT code, with a search for lower electronic states (139 atoms): 131 s on 16 vCPUs (AMD EPYC).", "HSE06-D3(BJ) single point in our DFT code, with a search for lower electronic states (139 atoms): 25 s on one H100.", "ωB97M-V single point in our DFT code, with a search for lower electronic states (139 atoms): 45 s on one H100.", "rev-vdW-DF2 single points on 4 structures in our DFT code, with a search for lower electronic states (145 atoms): 750 s on 16 vCPUs (Intel Xeon).", "RPBE single points on 4 structures in our DFT code, with a search for lower electronic states (145 atoms): 329 s on 16 vCPUs (Intel Xeon).", "HSE06-D3(BJ) single points on 4 structures in our DFT code, with a search for lower electronic states (145 atoms): 70 s on one H100.", "ωB97M-V single points on 4 structures in our DFT code, with a search for lower electronic states (145 atoms): 157 s on one H100.", "r²SCAN+rVV10 force constants by finite differences in our DFT code, 5 runs (117 to 145 atoms): 1,355 to 3,348 s each on 16 vCPUs (AMD EPYC, Intel Xeon).", "r²SCAN+rVV10 force constants by finite differences in our DFT code, 2 runs (6 to 28 atoms): 100 to 321 s each on 8 vCPUs (AMD EPYC)."]}